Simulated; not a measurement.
{"property": "adsorption energy", "adsorbate": "Ti(NMe2)4", "adsorbate_name": "tetrakis(dimethylamido)titanium", "adsorbate_formula": "C8H24N4Ti", "surface": "bare Ta(110)", "series": ["Adsorption of the compounds M(NMe2)4 on bare Ta(110), changing the central atom M", "Adsorption of Ti(NMe2)4 on the close-packed faces of bare metals, changing the metal"], "definition": "The energy of the slab with one adsorbate, less those of the relaxed clean slab and the free adsorbate, so that a negative one means binding. It has no zero-point, thermal or spin–orbit term.", "method": "Plane-wave PAW DFT, with a dipole correction and Gaussian smearing of 0.2 eV, extrapolated to none. r²SCAN+rVV10 relaxed the slabs at a cutoff of 570 eV with a shifted 3×3 mesh. rev-vdW-DF2 and vdW-DF2 each relaxed the lowest structure and its references again, with no search of its own (so a looser form may be lower in it) and with the slab scaled to its own lattice, at 510 eV (570 for vdW-DF2). The free adsorbate is in a box, at Γ with 0.01 eV of smearing, relaxed from a conformer that the learned potential OrbMol chose. The DFT code's cutoffs are the middle of a smooth edge, and its single points have its search for lower electronic states. The slab's runs have no spin, and that with the adsorbate was tested for a magnetic state.", "slab": "The slab was cut from the bulk crystal, with 4 atomic layers. The lowest 2 are held at the bulk's places. Its cell has 64 Ta, and one adsorbate on one side, which is 0.81 per nm².", "search": "The learned potential PET-MAD with D3 and another learned potential proposed poses from 240 starts and 48 further moves. DFT took a few steps in 10 trials, and went on to relax 3. The search was for the whole molecule, and didn't look for its reactions, whose products may lie much lower. Starts were put in contact, so a barrier may lie between the gas and a structure here.", "known_errors": "Against 16 measured energies of NH₃ and small organic molecules on Cu, Ag, Au and Pt, r²SCAN+rVV10 failed our check. It missed them by 0.22 eV on average (31% of their mean), always binding too strongly, and changes between like cases by 0.22 eV (42%). The other methods' errors in the energies were 11% in rev-vdW-DF2, 34% in vdW-DF2 and 55% in RPBE (4 cases). None of those adsorbates had Ti. Against the RPA on its own structures, on Cu, Ru, Mo and TiN, r²SCAN+rVV10 bound molecules more strongly by 0.42 eV on average (44%, in 38 cases), and atoms and radicals by 0.45 eV (12%, in 17). rev-vdW-DF2 did so by 21% and 13%. In 70 random cases, two searches that were at least as thorough as this one differed by over 0.05 eV in five (by up to 1.2 eV, or about 50%), and in a sixth only one of them found a minimum with the molecule whole. So a lower structure is missed in a few per cent or more. In 25 cases, 1.3 to 2 times the area moved the energy by 0.02 eV on average (1%), and 0.19 at most. On ten metallic faces two more held layers moved CO's and O's energies by 0.06 eV on average (2%), and by 0.13 at most.", "adsorption_energy_eV": {"r²SCAN+rVV10": -3.43, "rev-vdW-DF2": -2.79, "vdW-DF2": -1.55}, "agreement": "The 3 functionals agree on the sign. They span 1.88 eV, or 55% of r²SCAN+rVV10's value.", "log10_of_the_desorption_rate_per_s": {"about": "Only an estimate, which takes the binding energy for the barrier. Its prefactor of 1e16 per second is assumed, and could be off by two or three powers of ten. Each 0.1 eV of error in the energy is about another, and r²SCAN+rVV10 mostly binds too strongly, so the true rate is probably higher, and may lie outside the range. A reaction may come first.", "150 °C": {"r²SCAN+rVV10": -25, "range_over_the_functionals": [-25, -2]}, "300 °C": {"r²SCAN+rVV10": -14, "range_over_the_functionals": [-14, 2]}}, "in_r²SCAN+rVV10": {"geometry": {"about": "A bond here is a distance within 0.4 Å of the sum of two covalent radii, or 0.3 Å with H.", "binding": "3 of its N are each bonded to 1 Ta of the surface; 2 of its H are each bonded to 1 Ta of the surface; 2 of its C are each bonded to 1 Ta of the surface.", "bonds_to_the_surface": {"adsorbate N (which had bonds to 2 C and 1 Ti) to surface Ta": {"ang": [2.22, 2.22, 2.26], "bond_index_ICOBI": [0.5, 0.5, 0.41]}, "adsorbate H (which had bonds to 1 C) to surface Ta": {"ang": [2.3, 2.3], "bond_index_ICOBI": [0.05, 0.05]}, "adsorbate C (which had bonds to 3 H and 1 N) to surface Ta": {"ang": [2.79, 2.79], "bond_index_ICOBI": [0.08, 0.08]}}, "height_of_its_lowest_N_over_the_outermost_Ta_ang": 2.22, "its_most_changed_bonds_free_and_adsorbed_ang": {"Ti–N": [[1.913, 2.096], [1.913, 2.086], [1.913, 2.085], [1.913, 1.966]], "C–N": [[1.442, 1.477], [1.442, 1.474], [1.447, 1.477], [1.447, 1.474]], "C–H": [[1.1, 1.12], [1.1, 1.12], [1.094, 1.087], [1.101, 1.106]]}, "largest_move_in_the_slab_but_for_H_ang": {"Ta": 0.32}, "shortest_distance_to_its_periodic_images_ang": 3.76}, "parts_of_the_energy_eV": {"straining_the_slab": 0.78, "straining_the_adsorbate": 2.03, "between_its_periodic_images_without_the_slab": -0.02, "joining_the_two_in_those_shapes": -6.22}, "rVV10's_term_within_the_whole_eV": -1.23, "bader_charges_e": {"net_on_the_adsorbate's_atoms": -0.84, "at_its_closest_bonds_before_and_after": {"adsorbate N (which had bonds to 2 C and 1 Ti)": [-1.22, -1.26], "adsorbate H (which had bonds to 1 C)": [-0.02, -0.06], "adsorbate C (which had bonds to 3 H and 1 N)": [0.41, 0.26], "surface Ta": [-0.13, 0.3]}}, "dipole_of_the_free_adsorbate_debye": 0.01, "work_function_clean_and_covered_eV": [4.98, 3.22], "d_band_centre_of_the_clean_site_from_the_fermi_level_eV": {"Ta": 1.24}, "other_relaxed_structures": [{"binding": "3 of its N are each bonded to 1 Ta of the surface; 1 of its H is bonded to 1 Ta of the surface; 1 of its C is bonded to 1 Ta of the surface.", "closest_bonds": ["adsorbate N (which had bonds to 2 C and 1 Ti) to surface Ta, 2.21 Å", "adsorbate N (which had bonds to 2 C and 1 Ti) to surface Ta, 2.23 Å"], "energy_from_the_same_zero_eV": -3.34}], "structure": {"about": "In Å, from the slab's nearest atom, with z along the outward normal.", "cell_ang": [[11.41, 0.0, 0.0], [-3.803, 10.757, 0.0], [0.0, 0.0, 31.0]], "adsorbate": ["Ti -0.14 -1.88 2.39", "C -3.15 -2.17 2.83", "N -1.99 -2.83 2.20", "C -1.95 -4.19 2.77", "H -4.09 -2.63 2.48", "H -3.12 -2.29 3.92", "H -3.19 -1.11 2.58", "H -1.74 -4.15 3.85", "H -1.19 -4.81 2.30", "H -2.91 -4.70 2.62", "C -0.91 1.03 2.85", "N 0.12 0.18 2.21", "C 1.40 0.62 2.79", "H -0.81 2.07 2.50", "H -1.92 0.69 2.58", "H -0.79 1.03 3.94", "H 2.25 0.12 2.32", "H 1.43 0.40 3.87", "H 1.54 1.70 2.64", "C -0.79 -1.45 5.12", "N 0.21 -2.13 4.31", "C 1.15 -2.77 5.19", "H -1.54 -0.94 4.50", "H -0.34 -0.69 5.78", "H -1.34 -2.16 5.76", "H 1.93 -3.30 4.65", "H 1.65 -2.04 5.85", "H 0.65 -3.50 5.85", "C 2.84 -2.51 2.30", "N 1.53 -3.05 1.93", "C 1.48 -4.46 2.30", "H 2.90 -2.09 3.31", "H 3.63 -3.28 2.20", "H 3.12 -1.64 1.64", "H 1.11 -4.66 3.32", "H 0.76 -5.02 1.65", "H 2.47 -4.94 2.21"], "nearest_atoms_of_the_slab": ["Ta 0.00 0.00 0.00", "Ta -1.86 -2.63 -0.01", "Ta 0.94 -2.63 -0.21", "Ta 1.96 -5.48 -0.26", "Ta 3.96 -2.64 -0.26", "Ta 2.86 0.08 -0.37", "Ta -0.98 -5.36 -0.37", "Ta -4.74 -2.65 -0.35", "Ta -0.94 2.73 -0.35", "Ta -2.82 0.03 -0.38", "Ta -3.79 -5.37 -0.36", "Ta 1.95 2.74 -0.36", "Ta 4.79 -5.35 -0.32", "Ta 5.71 0.05 -0.32", "Ta 0.00 -8.03 -0.32"]}}, "as_the_other_functionals_relaxed_it": {"rev-vdW-DF2": {"lattice_longer_by_percent": 0.2, "binding": "3 of its N are each bonded to 1 Ta of the surface.", "bond_from_its_N_to_Ta_ang": 2.22}, "vdW-DF2": {"lattice_longer_by_percent": 2.7, "binding": "3 of its N are each bonded to 1 Ta of the surface.", "bond_from_its_N_to_Ta_ang": 2.29}}, "orbital_levels_from_the_vacuum_eV": {"about": "An empty level within 1.2 eV of the vacuum is left out.", "r²SCAN+rVV10": {"free_adsorbate": {"highest_filled": -4.76, "lowest_empty": -1.29}}}, "runs_below": "They are those on the slab with its adsorbate, and any that ran out of memory. The references' had like inputs, and are left out with their warnings. The first steps were stopped after six on purpose, which the DFT code can call a failure.", "run_times": ["run in the DFT code that needed more memory, 14 runs: 79 to 841 s each on 8 vCPUs (AMD EPYC, Intel Xeon).", "relaxations with a learned potential, and not DFT (101 atoms): 35 s on one shared H100.", "search for poses with the learned potential PET-MAD-S 1.6.0 and D3 (101 atoms): 1,201 s on 16 vCPUs (Intel Xeon).", "r²SCAN+rVV10 first steps from several poses in the DFT code, 3 runs (101 atoms): 2,068 to 4,100 s each on 16 vCPUs (AMD EPYC, Intel Xeon).", "r²SCAN+rVV10 relaxation, 3 runs (101 atoms): 1,023 to 1,926 s each on 16 vCPUs (Intel Xeon).", "r²SCAN+rVV10 single point (101 atoms): 7,252 s on 32 vCPUs (Intel Xeon).", "r²SCAN+rVV10 single point (101 atoms): 596 s on 16 vCPUs (Intel Xeon).", "rev-vdW-DF2 relaxation (101 atoms): 1,720 s on 16 vCPUs (Intel Xeon).", "rev-vdW-DF2 single point (101 atoms): 273 s on 16 vCPUs (Intel Xeon).", "vdW-DF2 relaxation (101 atoms): 946 s on 16 vCPUs (Intel Xeon).", "vdW-DF2 single point (101 atoms): 189 s on 16 vCPUs (AMD EPYC)."]}